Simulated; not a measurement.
{"formula": "Al2CO", "space_group": "P-4m2", "property": "dielectric response", "method": {"name": "r²SCAN perturbation theory, at 0 K", "program": "dft", "known_error": "In our tests against measurements, in r²SCAN, electronic permittivities of main-group and closed-shell compounds were typically 4% too high (65 crystals), and static ones under 20 were 4% off (85, mostly measured at room temperature)."}, "notes": ["In our tests on crystals that have gaps under 1.5 eV and no Pb or Bi, the electronic permittivity was up to 40% off.", "The indices and the reflectance, at normal incidence, hold well below the gap and above the vibrations, and the polarisability is by Clausius and Mossotti's relation. A single permittivity is a mean over directions, and the single index and the reflectance follow from the mean electronic permittivity. The principal indices are listed lowest first, and the birefringence is their spread.", "Tensors have x along a and y in the plane of a and b, and a Born tensor is that of the atom at its site's listed position, with a row for each direction of the field.", "The listed frequencies are harmonic, at Γ and transverse, with each degenerate set given once. Stability away from Γ wasn't calculated.", "The static permittivity is for a cell that keeps its shape, so it leaves out any part from a piezoelectric strain.", "The remaining notes are on the crystal's structure and ground state.", "The gap in r²SCAN is typically 20 to 30% too narrow, by our tests."], "caution": "Some of these results are doubtful; see the notes after them.", "structure": {"cell": {"a": 3.274, "c": 4.141}, "sites": [["Al", "2g", 0, 0.5, 0.2393], ["C", "1a", 0, 0, 0], ["O", "1c", 0.5, 0.5, 0.5]], "relaxed_in": "r²SCAN", "starting_structure": "a calculated one from the Open Quantum Materials Database"}, "values": {"static_permittivity": 10.8, "electronic_permittivity": 5.02, "ionic_permittivity": 5.81, "refractive_index": 2.24, "principal_refractive_indices": [2.173, 2.173, 2.371], "birefringence": 0.198, "reflectance_below_the_gap": 0.147, "electronic_polarisability_Å3_per_formula_unit": 6.07, "static_permittivity_tensor": [[10.6, 0, 0], [0, 10.6, 0], [0, 0, 11.3]], "electronic_permittivity_tensor": [[4.72, 0, 0], [0, 4.72, 0], [0, 0, 5.62]], "born_charges_e": [{"site": "Al", "mean": 2.6, "tensor": [[2.43, 0, 0], [0, 2.76, 0], [0, 0, 2.61]]}, {"site": "C", "mean": -2.69, "tensor": [[-2.73, 0, 0], [0, -2.73, 0], [0, 0, -2.63]]}, {"site": "O", "mean": -2.51, "tensor": [[-2.46, 0, 0], [0, -2.46, 0], [0, 0, -2.6]]}], "infrared_active_frequencies_cm-1": [308, 438, 485, 697, 812], "permittivity_that_each_adds": [0.98, 1.96, 1.47, 0.43, 0.97], "other_optical_frequencies_cm-1": [498], "highest_polar_longitudinal_frequency_cm-1": 956}, "measured": ["Measured on Al2OC (hexagonal, P63mc): refractive index 2.16 (at 589 nm, along c).", "Measured on Al2OC (hexagonal, P63mc): refractive index 2.11 (at 589 nm, in the basal plane)."], "ground_state": {"method": "r²SCAN", "program": "dft", "energy_above_hull_meV_per_atom": 100, "magnetic_order": "none"}, "notes_on_the_results": {"notes": ["The k-mesh may be coarse for the vibrations. It wasn't refined further, since a small error in their forces would change the static permittivity by under 4%.", "Of the 5.81 that the ions add to the mean permittivity, 1.96 comes from the vibration at 438 cm⁻¹ (kinetic energy 80% O and 17% Al), 1.47 from that at 485 cm⁻¹ (75% O and 25% Al) and 0.98 from that at 308 cm⁻¹ (91% Al). The polar vibrations' mean frequency, weighted by what each adds and taken over inverse squares, is 446 cm⁻¹.", "The lowest optical vibration's kinetic energy is 91% Al, and the highest one's 74% C and 26% Al.", "The remaining notes are on the crystal's structure and ground state.", "Another structure of this formula, one from the Materials Project in space group Pna2_1, lies 19 meV per atom below the crystal."]}, "run_times": {"this_property": ["r²SCAN DFPT Γ-point phonons, permittivity and Born charges with their ground state (4 atoms, 320 k-points, further k-points of its own for the field's response): 22 s on 4 vCPUs (Intel Xeon)."]}}